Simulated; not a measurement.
{"formula": "AgTaF6", "space_group": "P4_2/mcm", "property": "surface energy and band edges", "of": {"face": "(1 0 2)", "termination": "F, with F at 0.71 Å and F at 1.31 Å beneath it as cut"}, "method": {"name": "r²SCAN on a slab, with HSE06 for the band edges that are marked so", "program": "dft", "known_error": "In our tests on ten faces, ionisation energies were on average 0.4 eV off in HSE06 and 0.8 in r²SCAN, and up to 1.1 and 1.7 too low (MgO), and seven faces' affinities 0.3 and 0.4 eV off on average, and up to 0.9 and 1.2; the surface energy is untested."}, "notes": ["The cut parts a slightly buckled plane of atoms, and a face that ends in the whole plane can have very different values.", "The cut breaks 5.8 Ag–F (2.40 Å) bonds per nm², besides 5.8 Ag–F (2.86 Å) contacts, for the two new faces together.", "The slab is bare and stoichiometric. A learned potential (PET-OMat) chose its cut and starting positions, from which r²SCAN relaxed it, with its middle held. A reconstruction may have been missed.", "The remaining notes are on the crystal's structure and ground state.", "r²SCAN puts Cu's and Ag's filled d levels too high, so such a compound's gap is typically 1 to 2 eV too narrow, and can close.", "With spin–orbit coupling a gap in r²SCAN is usually too narrow, so it needn't be nearer the real one than the gap without."], "values": {"surface_energy_J_per_m2": 0.16, "ionisation_energy_eV": 7.85, "electron_affinity_eV": 3.9, "ionisation_energy_hse06_eV": 9.01, "electron_affinity_hse06_eV": 3.48, "gap_at_face_eV": 3.96, "tensile_surface_stress_averaged_over_directions_N_per_m": 0.5, "outer_atoms_move_out_from_slab_middle_A": {"F": 0.14}}, "structure": {"cell": {"a": 5.009, "c": 9.374}, "sites": [["Ag", "2b", 0, 0, 0.25], ["Ta", "2c", 0.5, 0.5, 0], ["F", "4i", 0.2303, 0.2303, 0], ["F", "8o", 0.308, 0.308, 0.3574]], "relaxed_in": "r²SCAN", "starting_structure": "a measured one from the Crystallography Open Database", "slab": {"atoms": 80, "thickness_A": 17.1, "surface_cell": {"a": 5.01, "b": 13.72, "gamma": 90.0}}}, "ground_state": {"method": "r²SCAN", "program": "dft", "energy_above_hull_meV_per_atom": 0, "magnetic_order": "none"}, "notes_on_the_results": {"notes": ["The values leave out spin–orbit coupling, which takes the crystal's gap from 3.96 to 3.83 eV, and can move both band edges."]}, "run_times": {"this_property": ["The learned potential PET-OMat, first guess at the structure, which DFT may not use (16 atoms): 12 s on 4 vCPUs (AMD EPYC).", "The learned potential PET-OMat, screening and relaxations of candidate slabs, 3 runs (at most 128 atoms): from 2.2 min (1 face) to 8.4 min (13 faces) on 16 vCPUs (Intel Xeon), summing to 15 min.", "r²SCAN relaxation in a fixed cell, 6 runs (cell with vacuum): from 48 s (48 atoms, 8 k-points, 7 steps) to 5.4 min (160 atoms, 4 k-points, 12 steps) on 16 vCPUs (AMD EPYC), summing to 14 min.", "r²SCAN single point, 7 runs (cell with vacuum): from 17 s (64 atoms, 6 k-points) to 95 s (160 atoms, 4 k-points) on 16 vCPUs (AMD EPYC), summing to 4.5 min.", "r²SCAN single point, 4 runs: from 14 s (16 atoms, 64 k-points) to 25 s (48 atoms, 3 k-points, cell with vacuum) on 4 vCPUs (AMD EPYC), summing to 75 s.", "r²SCAN single point with band energies, 3 runs (cell with vacuum): from 69 s (80 atoms, 8 k-points, bands at 18 k-points) to 4.0 min (160 atoms, 4 k-points, bands at 12 k-points) on 16 vCPUs (AMD EPYC), summing to 6.3 min.", "r²SCAN single point with band energies (16 atoms, 32 k-points, bands at 1 k-point): 9 s on 4 vCPUs (AMD EPYC).", "HSE06 single point with band energies (16 atoms, 32 k-points, bands at 1 k-point): 21 s on 16 vCPUs (AMD EPYC).", "HSE06 single point, 2 runs (cell with vacuum): 8.1 min (48 atoms, 3 k-points) and 19 min (64 atoms, 6 k-points) on 16 vCPUs (AMD EPYC).", "Together these used 18 vCPU-hours.", "These runs were for 3 cuts of its faces together."]}}